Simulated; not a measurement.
{"formula": "BaSi2P2", "space_group": "P4_2mc", "property": "dielectric response", "method": {"name": "r²SCAN perturbation theory, at 0 K", "program": "dft", "known_error": "In our tests against measurements, in r²SCAN, electronic permittivities of main-group and closed-shell compounds were typically 4% too high (65 crystals), and static ones under 20 were 4% off (85, mostly measured at room temperature)."}, "notes": ["In our tests on crystals that have gaps under 1.5 eV and no Pb or Bi, the electronic permittivity was up to 40% off.", "The indices and the reflectance, at normal incidence, hold well below the gap and above the vibrations, and the polarisability is by Clausius and Mossotti's relation. A single permittivity is a mean over directions, and the single index and the reflectance follow from the mean electronic permittivity. The principal indices are listed lowest first, and the birefringence is their spread.", "Tensors have x along a and y in the plane of a and b, and a Born tensor is that of the atom at its site's listed position, with a row for each direction of the field. An element's sites are numbered in the structure's order.", "The listed frequencies are harmonic, at Γ and transverse, with each degenerate set given once. Stability away from Γ wasn't calculated.", "The static permittivity is for a cell that keeps its shape, so it leaves out any part from a piezoelectric strain."], "caution": "Some of these results are doubtful; see the notes after them.", "values": {"static_permittivity": 16.0, "electronic_permittivity": 9.7, "ionic_permittivity": 6.33, "refractive_index": 3.12, "principal_refractive_indices": [3.017, 3.163, 3.163], "birefringence": 0.147, "reflectance_below_the_gap": 0.264, "electronic_polarisability_Å3_per_formula_unit": 20.9, "static_permittivity_tensor": [[16.7, 0, 0], [0, 16.7, 0], [0, 0, 14.7]], "electronic_permittivity_tensor": [[10.0, 0, 0], [0, 10.0, 0], [0, 0, 9.1]], "born_charges_e": [{"site": "Ba1", "mean": 3.31, "tensor": [[3.42, 0, 0], [0, 3.59, 0], [0, 0, 2.91]]}, {"site": "Ba2", "mean": 2.9, "tensor": [[3.51, 0, 0], [0, 2.0, 0], [0, 0, 3.18]]}, {"site": "Si1", "mean": 0.95, "tensor": [[0.93, 0, 0.23], [0, 0.94, 0], [0.01, 0, 0.99]]}, {"site": "Si2", "mean": 1.05, "tensor": [[0.07, 0, -0.36], [0, 2.21, 0], [0.46, 0, 0.88]]}, {"site": "P", "mean": -2.55, "tensor": [[-2.83, -0.39, -0.36], [-0.09, -2.37, 0.13], [-0.17, 0.11, -2.46]]}], "infrared_active_frequencies_cm-1": [54, 62, 64, 92, 104, 110, 142, 153, 177, 200, 217, 235, 241, 275, 319, 359, 392, 415, 418, 447, 455, 459, 479], "permittivity_that_each_adds": [0.01, 0.08, 0.02, 1.98, 0.98, 0.94, 0.01, 0.2, 0.04, 0.41, 0.56, 0.12, 0.21, 0.01, 0.07, 0.0, 0.03, 0.13, 0.0, 0.06, 0.44, 0.03, 0.01], "other_optical_frequencies_cm-1": [79, 95, 145, 148, 174, 180, 208, 208, 208, 225, 266, 300, 396, 440, 447, 449, 467, 472, 474], "highest_polar_longitudinal_frequency_cm-1": 480}, "structure": {"cell": {"a": 7.509, "c": 8.347}, "sites": [["Ba", "2a", 0, 0, 0], ["Ba", "2c", 0, 0.5, 0.0302], ["Si", "4e", 0.1671, 0.5, 0.6136], ["Si", "4e", 0.3347, 0.5, 0.3704], ["P", "8f", 0.2382, 0.257, 0.7578]], "relaxed_in": "r²SCAN", "starting_structure": "a guess, made by putting other elements into another crystal's structure, and relaxing or resizing it with learned potentials"}, "ground_state": {"method": "r²SCAN", "program": "dft", "energy_above_hull_meV_per_atom": 0, "magnetic_order": "none"}, "notes_on_the_results": {"notes": ["The k-mesh may be coarse for the vibrations. It wasn't refined further, since a small error in their forces would change the static permittivity by under 4%.", "The least direct gap is only 1.00 eV in r²SCAN, whose gaps are usually too narrow, so the electronic permittivity and the figures that grow with it may be too large. In our tests r²SCAN's ε∞ was 7% above measurement in GaAs, but 29% in Cu₂O, whose band edge has d states.", "Of the 6.33 that the ions add to the mean permittivity, 1.98 comes from the vibration at 92 cm⁻¹ (kinetic energy 51% Ba, 28% Si and 21% P), 0.98 from that at 104 cm⁻¹ (44% Ba, 37% Si and 19% P) and 0.94 from that at 110 cm⁻¹ (84% Ba). The polar vibrations' mean frequency, weighted by what each adds and taken over inverse squares, is 118 cm⁻¹. That leaves out those under 92 cm⁻¹, which together add only 0.10.", "The lowest optical vibration's kinetic energy is 99% Ba, and the highest one's 80% Si and 20% P.", "The remaining notes are on the crystal's structure and ground state.", "At its size, the gap in r²SCAN is typically 20 to 40% too narrow, by our tests, and can be under half the real one."]}, "run_times": {"this_property": ["r²SCAN DFPT Γ-point phonons, permittivity and Born charges with their ground state (20 atoms, 48 k-points, further k-points of its own for the field's response): 1.7 min on 16 vCPUs (AMD EPYC)."]}}